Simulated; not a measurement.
{"reaction": "Sn(dmap)2 → Sn(dmap) + dmap", "what": "Loss of dmap from bis(1-dimethylamino-2-propoxo)tin as a radical, in the gas", "ligands": {"dmap": "1-dimethylamino-2-propoxo"}, "about": "Each species is calculated as one uncharged molecule in vacuum, in its lowest form found, whatever its form in a real solid, liquid or vapour. Molecules are chosen to fill series, and some have never been made.", "series": ["Loss of dmap from M(dmap)2 as a radical, in the gas", "Loss of X from SnX2 as a radical, in the gas"], "method": {"program": "The DFT code, in Gaussian basis sets, with all electrons and scalar relativity (X2C).", "structures": "Shapes, conformers and spins were searched with the learned potential OrbMol-v2. The lowest few of each spin were then relaxed in PBE0-D3(BJ), which also gave the harmonic vibrations. That used x2c-TZVPPall on C and H, and the energies' basis on other atoms.", "energies": "Single points on those structures, each with a search for lower electronic states, in x2c-TZVPPall (quadruple zeta from K on) with added diffuse functions, and with no counterpoise correction. Open shells are unrestricted, and so is a singlet where that lowers it. Each species has the spin that is lowest in ωB97M-V, which is the main method. ωB97M(2) is a double hybrid.", "CCSD(T)": "On restricted Hartree–Fock orbitals, in x2c-TZVPPall, plus MP2's change on going to x2c-QZVPPall with added diffuse functions. Hf to Hg instead have cc-pwCVTZ-PP and cc-pwCVQZ-PP, with core potentials. The valence is correlated, with any shells just under it, and the rest is frozen. It isn't extrapolated to a complete basis.", "thermal_terms": "An ideal gas at 1 bar, of rigid rotors with PBE0-D3(BJ)'s unscaled harmonic vibrations. The entropy of modes under about 100 cm⁻¹ is damped by Grimme's formula. Only one conformer counts, so entropies and free energies of floppy molecules are rough. All the methods share these terms, and the spin–orbit shift.", "charges_and_bond_orders": "Intrinsic charges and spin populations come from the DFT code's own form of intrinsic atomic orbitals, and bond orders are Wiberg–Mayer indices in similar orbitals.", "spin_orbit_coupling": "Its shift is that of self-consistent two-component PBE0, in a triple-zeta basis with spin–orbit core potentials on heavy atoms. A light degenerate radical has its first-order lowering instead, and a free F, Cl or Br atom has its hydride's shift plus that lowering (an atom's from the DFT code's built-in PBE atom)."}, "check_against_measurements": "This reaction counts as unchecked, as the check had too few cases like it. On 36 measured main-group bond enthalpies (nearly all to H, halogens or alkyls, and none of them to Ga or In), ωB97M-V is off by a mean of 10 kJ/mol (3.1%), and passes the marks that were set beforehand.", "check_of_the_search": "Of 139 random reactions that were searched again, with 2.5 times the effort and other random starts, 0 of 263 species and 2 of 32 saddles came out over 4 kJ/mol lower. The largest fall in a barrier was 41 kJ/mol (13%). The reaction enthalpies moved by a mean of 0.1 kJ/mol (0.04%). That leaves out 1 whose repeat hadn't ended.", "products_less_reactants": {"enthalpy_at_298_K_kJ_per_mol": {"ωB97M-V": 399.4, "PBE0-D3(BJ)": 365.5, "r²SCAN-D4": 356.8, "ωB97M(2)": 406.5, "CCSD(T)": 410.8}, "agreement": "The 5 values agree on its sign. They span 54 kJ/mol, or 13% of ωB97M-V's.", "its_parts_kJ_per_mol": {"ωB97M-V electronic energy": 411.8, "spin–orbit shift": -1.5, "PBE0-D3(BJ) zero-point energy": -11.9, "heating to 298 K": 0.9}, "PBE0-D3(BJ)_entropy_at_298_K_J_per_mol_K": 230, "ωB97M-V_Gibbs_energy_at_1_bar_kJ_per_mol": {"298 K": 331, "500 K": 283, "700 K": 235}, "D3(BJ)_dispersion's_part_of_PBE0's_value_kJ_per_mol": 25.3}, "the_broken_bond_in_PBE0-D3(BJ)": {"ligand": "dmap", "binds": "by 2 of its 2 possible donor atoms", "distances_Å": {"Sn–O": 2.058, "Sn–N": 2.493}, "sum_of_those_bonds'_orders": 0.92, "ligand's_intrinsic_charge_e": -0.4, "ligand's_Bader_charge_e": -0.64, "electronic_energy_to_part_the_unrelaxed_fragments_kJ_per_mol": 414, "their_relaxation_afterwards_kJ_per_mol": {"the rest": -4, "the ligand": -33}}, "ceilings_on_the_rate": {"method": "A rough ceiling, as no path was searched: the equilibrium constant, times the rate at which the two products would rejoin if every collision of hard spheres 5 Å across did so, and at most kT/h. A barrier to rejoining, a change of spin or the need to line up makes the real rate lower, perhaps by powers of ten. It's the forward rate alone, in the high-pressure limit, so a small molecule at a reactor's pressure can be far slower, and a surface far faster. The rates aren't checked against measurements, and an error of 10 kJ/mol changes one 8-fold at 300 °C. The methods share their entropies, whose error can be tenfold too, and isn't in the spread.", "200 °C": {"log10_of_the_rate_per_s": {"ωB97M-V": -22.2, "PBE0-D3(BJ)": -18.5, "r²SCAN-D4": -17.6, "ωB97M(2)": -23.0, "CCSD(T)": -23.5}, "spread_across_methods_in_powers_of_ten": 6.0, "in_ωB97M-V": {"set_by": "the products' parting", "ΔH_kJ_per_mol": 398, "log10_of_the_prefactor_of_exp(−ΔH/RT)_per_s": 21.7}}, "300 °C": {"log10_of_the_rate_per_s": {"ωB97M-V": -14.6, "PBE0-D3(BJ)": -11.5, "r²SCAN-D4": -10.7, "ωB97M(2)": -15.2, "CCSD(T)": -15.6}, "spread_across_methods_in_powers_of_ten": 4.9, "in_ωB97M-V": {"set_by": "the products' parting", "ΔH_kJ_per_mol": 397, "log10_of_the_prefactor_of_exp(−ΔH/RT)_per_s": 21.6}}, "400 °C": {"log10_of_the_rate_per_s": {"ωB97M-V": -9.2, "PBE0-D3(BJ)": -6.5, "r²SCAN-D4": -5.9, "ωB97M(2)": -9.7, "CCSD(T)": -10.0}, "spread_across_methods_in_powers_of_ten": 4.2, "in_ωB97M-V": {"set_by": "the products' parting", "ΔH_kJ_per_mol": 396, "log10_of_the_prefactor_of_exp(−ΔH/RT)_per_s": 21.5}}}, "species": [{"species": "Sn(dmap)2", "name": "bis(1-dimethylamino-2-propoxo)tin", "formula": "C10H24N2O2Sn", "spin": "singlet", "spins_tried": ["singlet", "triplet"], "starts_relaxed": {"by the learned potential": 38, "by DFT, until clearly higher": 2}, "in_PBE0-D3(BJ)": {"bonds_to_the_centre": [{"ligand": "dmap", "count": 2, "binds": "by 2 of its 2 possible donor atoms", "distances_Å": {"Sn–O": 2.058, "Sn–N": 2.493}, "sum_of_those_bonds'_orders": 0.92, "ligand's_intrinsic_charge_e": -0.4}], "angles_degrees": {"N–Sn–N": [142], "N–Sn–O": [75, 80], "O–Sn–O": [97]}, "centre's_charge_e": {"intrinsic": 0.79, "Bader": 1.29}, "dipole_moment_D": 0.1, "highest_filled_level_eV": -5.57, "orbital_gap_eV": 5.37, "zero_point_energy_kJ_per_mol": 905.4, "entropy_at_298_K_J_per_mol_K": 575, "strongest_harmonic_infrared_bands_[cm⁻¹,km/mol]": [[968, 126], [1125, 103], [1180, 217], [2923, 175], [3001, 381]], "atoms_Å": "Sn 0.000 0.000 0.000; O 1.036 -1.361 1.144; C 0.931 -2.728 0.926; C 1.004 -3.479 2.245; C -0.373 -3.072 0.211; N -0.579 -2.227 -0.961; C 0.357 -2.527 -2.032; C -1.953 -2.300 -1.434; H 1.772 -3.080 0.303; H 1.935 -3.235 2.756; H 0.965 -4.561 2.097; H 0.172 -3.184 2.890; H -0.394 -4.136 -0.070; H -1.203 -2.873 0.892; H 0.239 -3.559 -2.390; H 0.185 -1.845 -2.865; H 1.382 -2.392 -1.687; H -2.211 -3.318 -1.757; H -2.618 -1.982 -0.633; H -2.083 -1.625 -2.282; O -1.835 -0.301 0.880; C -2.139 0.218 2.132; C -3.035 -0.741 2.897; C -0.871 0.489 2.937; N 0.106 1.244 2.157; C 1.424 1.201 2.772; C -0.315 2.615 1.921; H -2.692 1.168 2.025; H -2.519 -1.692 3.052; H -3.322 -0.336 3.871; H -3.941 -0.935 2.323; H -0.406 -0.468 3.182; H -1.109 1.016 3.873; H 1.741 0.163 2.850; H 1.417 1.669 3.766; H 2.137 1.737 2.143; H -1.265 2.632 1.389; H -0.428 3.168 2.863; H 0.430 3.121 1.304"}}, {"species": "Sn(dmap)", "name": "(1-dimethylamino-2-propoxo)tin", "formula": "C5H12NOSn", "spin": "doublet", "⟨S²⟩_in_ωB97M-V": 0.754, "spins_tried": ["doublet", "quartet"], "starts_relaxed": {"by the learned potential": 50, "by DFT, until clearly higher": 2}, "in_PBE0-D3(BJ)": {"bonds_to_the_centre": [{"ligand": "dmap", "count": 1, "binds": "by 2 of its 2 possible donor atoms", "distances_Å": {"Sn–O": 2.039, "Sn–N": 2.428}, "sum_of_those_bonds'_orders": 1.12, "ligand's_intrinsic_charge_e": -0.31}], "angles_degrees": {"N–Sn–O": [77]}, "centre's_charge_e": {"intrinsic": 0.31, "Bader": 0.61}, "centre's_intrinsic_spin_population": 0.95, "dipole_moment_D": 4.62, "highest_filled_level_eV": -3.77, "orbital_gap_eV": 2.71, "zero_point_energy_kJ_per_mol": 452.0, "entropy_at_298_K_J_per_mol_K": 421, "strongest_harmonic_infrared_bands_[cm⁻¹,km/mol]": [[596, 67], [1169, 84], [2915, 59], [3007, 64], [3016, 104]], "atoms_Å": "Sn 0.000 0.000 0.000; O -1.398 0.127 1.479; C -2.535 0.868 1.184; C -3.330 1.133 2.447; C -2.120 2.183 0.531; N -1.290 1.948 -0.659; C -0.438 3.096 -0.954; C -2.112 1.625 -1.824; H -3.188 0.319 0.479; H -4.246 1.693 2.237; H -3.602 0.186 2.911; H -2.725 1.698 3.159; H -1.513 2.729 1.257; H -2.987 2.802 0.265; H 0.193 2.872 -1.815; H 0.203 3.304 -0.099; H -1.037 3.986 -1.182; H -2.741 2.481 -2.103; H -2.748 0.770 -1.605; H -1.470 1.364 -2.664"}}, {"species": "dmap", "name": "1-dimethylamino-2-propoxyl radical", "formula": "C5H12NO", "smiles": "C[C@H]([O])CN(C)C", "spin": "doublet", "⟨S²⟩_in_ωB97M-V": 0.758}], "run_times": ["search over shapes, conformers and spins, with the learned potential OrbMol-v2, 3 runs (19 to 39 atoms): 47 to 588 s each on 4 vCPUs (AMD EPYC).", "PBE0-D3(BJ) relaxations and vibrations, in the DFT code (39 atoms): 604 s on 16 vCPUs (AMD EPYC).", "single points in four functionals, with PBE0's charges and bond orders, in the DFT code (39 atoms): 314 s on 16 vCPUs (AMD EPYC).", "PBE0-D3(BJ) relaxations and vibrations, in the DFT code, 2 runs (19 to 20 atoms): 68 to 464 s each on 8 vCPUs (AMD EPYC).", "single points in four functionals, with PBE0's charges and bond orders, in the DFT code, 2 runs (19 to 20 atoms): 81 to 247 s each on 8 vCPUs (AMD EPYC).", "PBE0 single points without and with spin–orbit coupling, in the DFT code (39 atoms): 38 s on 16 vCPUs (AMD EPYC).", "CCSD(T) in a triple-zeta basis, and MP2 in a quadruple-zeta one, in the DFT code, 2 runs (20 to 39 atoms): 63 to 148 s each on one H100.", "PBE0 single points without and with spin–orbit coupling, in the DFT code (20 atoms): 105 s on 8 vCPUs (AMD EPYC).", "PBE0 single points without and with spin–orbit coupling, in the DFT code (19 atoms): 89 s on 4 vCPUs (AMD EPYC).", "CCSD(T) in a triple-zeta basis, and MP2 in a quadruple-zeta one, in the DFT code, in which at least one calculation stopped for want of memory (19 atoms): 91 s on 16 vCPUs (AMD EPYC).", "CCSD(T) in a triple-zeta basis, and MP2 in a quadruple-zeta one, in the DFT code (19 atoms): 592 s on 32 vCPUs (AMD EPYC).", "PBE0-D3(BJ) single points of the two unrelaxed fragments, in the DFT code (20 atoms): 21 s on 16 vCPUs (Intel Xeon)."]}